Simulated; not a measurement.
{"formula": "C14H10Cl2N2", "space_group": "P2_1/c", "property": "refractive index and optical absorption", "method": {"name": "r²SCAN+rVV10 by independent particles, moved to HSE06's gap, without excitons, local fields, phonons or spin–orbit coupling", "program": "dft", "known_error": "In our tests on three crystals of molecules or rare-gas atoms the refractive index was 6 to 9% too high, partly because their relaxed cells are denser than the measured ones."}, "notes": ["Local fields, which are strong in a molecule or a molecular ion, would lower the index most along its bonds, and can halve the birefringence.", "The onsets rest on HSE06's gap, which is too narrow in such crystals, and leave out excitons, which lower a real edge and so take back much of that error, or reverse it. In our two tests, that gap lay 0.3 and 0.4 eV above the measured edge of absorption.", "The remaining notes are on the crystal's structure and ground state.", "In a crystal of molecules, the gap in r²SCAN+rVV10 was typically 35 to 45% narrower than by G₀W₀ in our tests."], "values": {"refractive_index_at_long_wavelengths": 1.98, "electronic_permittivity": 3.92, "refractive_index_at_589_nm": 2.14, "refractive_index_at_589_nm_by_polarisation": {"at 23° from a": 1.58, "at 26° from c": 2.3, "along b": 2.43}, "birefringence_at_long_wavelengths": 0.64, "birefringence_at_589_nm": 0.853, "abbe_number": 6.2, "onset_of_direct_absorption_at_1_per_μm_eV": 3.14, "onset_above_band_gap_eV": 0.22, "onset_of_direct_absorption_at_10_per_μm_eV": 3.17, "direct_absorption_at_589_nm_per_μm": 0, "efficiency_of_an_ideal_solar_cell_0.5_μm_thick_by_direct_absorption_percent": 2.9}, "structure": {"cell": {"a": 3.769, "b": 13.37, "c": 11.616, "beta": 92.89}, "sites": [["C", "4e", 0.0212, 0.1472, 0.1214], ["C", "4e", 0.0222, 0.2442, 0.0804], ["C", "4e", 0.1673, 0.1262, 0.2311], ["C", "4e", 0.1698, 0.1773, 0.6473], ["C", "4e", 0.1707, 0.0757, 0.6036], ["C", "4e", 0.316, 0.2019, 0.2996], ["C", "4e", 0.3158, 0.2012, 0.7575], ["H", "4e", 0.0895, 0.7384, 1.0049], ["H", "4e", 0.095, 0.5878, 0.4316], ["H", "4e", 0.1655, 0.0505, 0.264], ["H", "4e", 0.3361, 0.02, 0.649], ["H", "4e", 0.4309, 0.1852, 0.3848], ["N", "4e", 0.0216, 0.55, 0.9865], ["Cl", "4e", 0.4932, 0.1078, 0.8477]], "relaxed_in": "r²SCAN+rVV10", "starting_structure": "a measured one from the Crystallography Open Database"}, "ground_state": {"method": "r²SCAN+rVV10", "program": "dft", "energy_above_hull_meV_per_atom": 355, "magnetic_order": "none"}, "notes_on_the_results": {"notes": ["Every transition is moved up by 0.69 eV, which makes the least direct gap 3.14 eV, as in HSE06. The band gap in HSE06 is 2.92 eV, and without phonons nothing is absorbed between the two.", "The transition across r²SCAN+rVV10's least direct gap, at Γ, is weak: its Kane energy 2|p|²/m is 0.57 eV, as a mean over polarisations. The first transition at that point whose mean Kane energy is 1 eV or more lies 0.08 eV higher. But absorption is strong just above that gap, so the transition across the least direct gap doesn't describe the edge.", "Some polarisation reaches 1 per μm at 3.14 eV, and at 3.31 eV all of them do, a spread of 0.17 eV. The first polarisation lies at 27° from c and the last at 21° from a, 87° apart.", "Up to 10 eV, the mean ε₂, smoothed by 0.1 eV, has 7 peaks, of which the lowest in energy and the most prominent are 7.8 at 3.3 eV, 3.1 at 5.3 eV, 5.7 at 5.8 eV and 2.3 at 7.0 eV.", "Sunlight (AM1.5G) offers 2.3 mA/cm² above the band gap of 2.92 eV, of which a film 500 nm thick on a mirror, with no reflection at its front, absorbs 1.2 by direct transitions. With only the radiative loss of a perfect absorber with that gap, a film's efficiency would be 2.9%.", "The remaining notes are on the crystal's structure and ground state.", "Its volume ends 9% smaller than in the measured structure from which it began. The calculation leaves out thermal and zero-point expansion."]}, "run_times": {"this_property": ["HSE06 single point with band energies (56 atoms, 20 k-points, bands at 6 k-points): 42 s on 32 vCPUs (Intel Xeon).", "r²SCAN+rVV10 single point with independent-particle optics (56 atoms, 32 k-points, 229 bands, k·p interpolation between the k-points): 82 s on 16 vCPUs (Intel Xeon).", "r²SCAN+rVV10 single point with independent-particle optics (56 atoms, 32 k-points, 1 k-point for the optics, 74 empty bands): 26 s on 16 vCPUs (Intel Xeon).", "Together these used 51 vCPU-minutes."]}}